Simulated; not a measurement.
{"formula": "ScZr5Al3", "space_group": "P6_3/mcm", "property": "a calculation that gave no result", "of": {"calculation": "magnetocrystalline anisotropy", "settings": {"functional": "r2SCAN", "self-consistent": false}}, "method": {"name": "magnetocrystalline anisotropy, for the crystal as relaxed in r²SCAN", "program": "dft"}, "notes": ["The remaining notes are on the crystal's structure and ground state.", "r²SCAN can give a metal moments that are too large, or that the real one lacks, and can choose the wrong order."], "structure": {"cell": {"a": 8.496, "c": 5.943}, "sites": [["Sc", "2b", 0, 0, 0], ["Zr", "4d", "1/3", "2/3", 0], ["Zr", "6g", 0.3313, 0, 0.25], ["Al", "6g", 0.6626, 0, 0.25]], "relaxed_in": "r²SCAN", "starting_structure": "a calculated one from the Alexandria database"}, "ground_state": {"method": "r²SCAN", "program": "dft", "energy_above_hull_meV_per_atom": 18, "magnetic_order": "ferromagnetic"}, "notes_on_the_results": {"notes": ["The anisotropy is not settled, since the spins' response to spin–orbit coupling could not be solved."]}, "run_times": {"this_calculation": ["r²SCAN single point with force-theorem magnetic anisotropy, stopped by an error (18 atoms, 175 k-points, spin-polarised): 43 s on 16 vCPUs (AMD EPYC)."]}}